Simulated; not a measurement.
{"formula": "Sr2Bi2O2Se3", "space_group": "C2/m", "property": "point defect", "of": {"defect": "F on Se's site", "site": ["Se", "4i", 0.3714, 0, 0.2858]}, "method": {"name": "HSE06 supercell at one k-point, with the atoms held where r²SCAN left them after a search in PBEsol, and corrected for its size", "program": "VASP 6.6.1, with our DFT code for the band gap and the permittivities, and pydefect 0.10.1 for the correction", "known_error": "Twenty donors' levels were 0.13 eV from measured ones on average, but the eight deeper than 0.1 eV were 0.3 off and the worst 1.2."}, "notes": ["Only the nearest neighbours are listed, so longer bonds may be left out.", "The remaining notes are on the crystal's structure and ground state.", "Without spin–orbit coupling, the gap in r²SCAN of a compound of Pb, Bi or Po can be far wider than the real one, as it is in PbTe and Bi₂Te₃.", "With spin–orbit coupling a gap in r²SCAN is usually too narrow, so it needn't be nearer the real one than the gap without."], "caution": "Some of these results are doubtful; see the notes after them.", "structure": {"cell": {"a": 13.566, "b": 4.101, "c": 9.581, "beta": 123.17}, "sites": [["Sr", "4i", 0.1069, 0, 0.3977], ["Bi", "4i", 0.3086, 0, 0.8624], ["O", "4i", 0.3126, 0, 0.6479], ["Se", "2a", 0, 0, 0], ["Se", "4i", 0.3714, 0, 0.2858]], "relaxed_in": "r²SCAN", "starting_structure": "a measured one from the Crystallography Open Database"}, "values": {"host_band_gap_eV": 1.69, "stable_charges": [1, -1], "transition_levels": [{"charges": "+1/-1", "above_valence_band_eV": 1.09, "below_conduction_band_eV": 0.6}]}, "ground_state": {"method": "r²SCAN", "program": "our DFT code", "energy_above_hull_meV_per_atom": 0, "magnetic_order": "none"}, "notes_on_the_results": {"notes": ["Charges from +1 to −1 were calculated, in a supercell of 54 atoms whose images lie 10.2 Å apart. There, at one mean-value k-point, away from Γ, VASP relaxed 13 defect structures with PBEsol, and then, with r²SCAN, the best at each charge that the defect held. A relaxation stops, often at its first step in the second functional, once it is predicted to gain under 4 meV more in the first or 8 meV in the second, and that gain is counted. One that runs out of steps may have up to 50 meV left. The size correction (after Kumagai and Oba) uses a static permittivity of 12 to 83 by axis. Of two sites it is on the one that is lowest at a charge of +1, by 0.20 eV in PBEsol. Its other charges were started only there, and on another site its levels may differ.", "VASP then ran HSE06 on three of the defect's structures and on the perfect cell, with the atoms held. Those are the states that were stable in r²SCAN or might become so, and the hybrid hasn't tested any other charge. The valence-band top is the perfect cell's highest level, moved by r²SCAN's step from its k-point to the true top, and the gap of 1.7 eV is HSE06's by our DFT code. These values leave out spin–orbit coupling, which narrows the ground state's gap by 0.45 eV.", "As the Fermi level rises through the gap, the defect's charge goes from +1 to −1. (+1/−1) lies 1.09 eV above the valence-band top and 0.60 eV below the conduction-band bottom. It takes more than one electron at once (negative U), and there the charge 0 lies 0.12 eV higher.", "Counting from the valence-band top, the study from r²SCAN's energies, in the same gap, has (+1/−1) at 1.01 eV.", "At a charge of +1, it has 2 Sr at 2.51 to 2.57 Å, 1 Bi at 2.52 Å and 1 O at 2.97 Å, where Se had 2 Bi at 2.90 Å and 4 Sr at 3.44 to 3.54 Å (of which 2 Sr are now 4.12 to 4.28 Å away and 1 Bi is now 4.20 Å away), and lies 1.4 Å off the site. At a charge of −1, it has 2 Sr at 2.44 Å and 1 Bi at 2.65 Å, where Se had 2 Bi at 2.90 Å and 4 Sr at 3.44 to 3.54 Å (of which 2 Sr are now 4.11 to 4.20 Å away and 1 Bi is now 4.08 Å away), and lies 1.6 Å off the site.", "Not every starting structure settled in the search for a distortion that traps an electron at a charge of +1, so a lower state at a charge of 0 may have been missed.", "The remaining notes are on the crystal's structure and ground state.", "The crystal's relaxation began in space group P2_1/c with 18 atoms in the primitive cell, and ended within 0.03 Å of the higher symmetry of space group C2/m."]}, "run_times": {"this_property": ["Our DFT code, r²SCAN single point (9 atoms, 48 k-points): 8 s on 4 vCPUs (AMD EPYC).", "Our DFT code, HSE06 single point with band energies (9 atoms, 81 k-points, bands at 5 k-points): 2.6 min on 16 vCPUs (AMD EPYC).", "Our DFT code, r²SCAN single point with band energies (9 atoms, 108 k-points, bands at 4 k-points): 24 s on 4 vCPUs (AMD EPYC).", "Our DFT code, r²SCAN DFPT Γ-point phonons, permittivity and Born charges with their ground state (9 atoms, 81 k-points, 375-point k-mesh for the density and further k-points of its own for the field's response): 1.9 min on 16 vCPUs (AMD EPYC).", "pydefect, finite-size charge corrections, 19 runs: 2 to 4 s each on 4 vCPUs (AMD EPYC), summing to 56 s.", "Its runs, timed or not, include those on the perfect crystal, and the semilocal search for the defect's structures."]}}